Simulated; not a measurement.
{"formula": "Zr5RuCu4", "space_group": "P4/mmm", "property": "electric field gradients and quadrupole couplings", "method": {"name": "r²SCAN", "program": "dft", "known_error": "In our tests on 74 crystals, none a known magnet or with a U, 83 quadrupole couplings lay typically 10% from the measured ones, but small ones can be far off, and in four salts with nearly degenerate d orbitals Fe's Mössbauer splittings were mostly 1.6 to 3 times too large."}, "notes": ["The gradients are for atoms at rest. Vzz is the tensor's principal value of largest size. A coupling is the size of eQVzz/h, for the isotope's tabulated quadrupole moment Q (Stone, IAEA, INDC(NDS)-0833, 2021). A site's number counts its element's sites in the structure's order.", "The gradients are those of the magnetic state, whose order, uneven filling of the orbitals or slight distortion can give a site a gradient or an asymmetry that the structure's symmetry forbids. Where it makes a site's atoms differ, the largest is given. An NQR line leaves out the hyperfine field of that order, which would split it.", "The remaining notes are on the crystal's structure and ground state.", "r²SCAN can give a metal moments that are too large, or that the real one lacks, and can choose the wrong order."], "caution": "Some of these results are doubtful; see the notes after them.", "structure": {"cell": {"a": 3.262, "c": 16.297}, "sites": [["Zr", "1a", 0, 0, 0], ["Zr", "2g", 0, 0, 0.2008], ["Zr", "2g", 0, 0, 0.4002], ["Ru", "1d", 0.5, 0.5, 0.5], ["Cu", "2h", 0.5, 0.5, 0.0984], ["Cu", "2h", 0.5, 0.5, 0.3026]], "relaxed_in": "r²SCAN", "starting_structure": "a calculated one from the Alexandria database"}, "values": {"sites": {"Zr1": {"Vzz_1e21_V_per_m2": 0.47, "asymmetry": 0.0, "isotope": "91Zr", "quadrupole_coupling_size_MHz": 2.02, "highest_NQR_line_MHz": 0.606}, "Zr2": {"Vzz_1e21_V_per_m2": -0.04, "asymmetry": 0.0, "isotope": "91Zr", "quadrupole_coupling_size_MHz": 0.175, "highest_NQR_line_MHz": 0.053}, "Zr3": {"Vzz_1e21_V_per_m2": 0.01}, "Ru": {"Vzz_1e21_V_per_m2": -1.68, "asymmetry": 0.0, "isotope": "101Ru", "quadrupole_coupling_size_MHz": 18.7, "highest_NQR_line_MHz": 5.6}, "Cu1": {"Vzz_1e21_V_per_m2": -0.17, "asymmetry": 0.0, "Vzz_axis": "along c", "isotope": "63Cu", "quadrupole_coupling_size_MHz": 0.919, "highest_NQR_line_MHz": 0.46}, "Cu2": {"Vzz_1e21_V_per_m2": 1.17, "asymmetry": 0.0, "Vzz_axis": "along c", "isotope": "63Cu", "quadrupole_coupling_size_MHz": 6.23, "highest_NQR_line_MHz": 3.12}}}, "ground_state": {"method": "r²SCAN", "program": "dft", "energy_above_hull_meV_per_atom": 46, "magnetic_order": "ferromagnetic", "kind_of_order_is_decided_in_this_method": false}, "notes_on_the_results": {"notes": ["By Löwdin's projections, Cu1's d orbitals hold 9.66 electrons, and dxy + dx²−y² − (dxz + dyz)/2 − dz² is 0.00, with z along the axis of Vzz; Cu2's d orbitals hold 9.65 electrons, and dxy + dx²−y² − (dxz + dyz)/2 − dz² is 0.00, with z along the axis of Vzz. These counts move charge from anions to cations, so they compare only between sites with like neighbours, and to about 0.03 electron. A positive imbalance makes Vzz more positive, but uneven p orbitals, which aren't counted, often outweigh it.", "At Zr1, Zr2, Zr3 and Ru, a coarser mesh of k-points may change the gradient by up to a quarter, or by 0.04 × 10²¹ V/m² where it is small.", "At Zr3 the asymmetry comes out as 0.00, and 91Zr's coupling and highest NQR line as 0.041 and 0.012 MHz. Only Vzz is given as a value, and it shows only that the gradient is near zero, since in a metal so small a one may be mostly the k-mesh's noise.", "The remaining notes are on the crystal's structure and ground state.", "The magnetic order is undecided, since the lowest states are too close to rank with confidence."]}, "run_times": {"this_property": ["r²SCAN single point with electric field gradients, 2 runs (10 atoms, spin-polarised): 39 s (1,176 k-points) and 79 s (2,352 k-points) on 16 vCPUs (AMD EPYC).", "r²SCAN single point (10 atoms, 484 k-points, spin-polarised): 69 s on 4 vCPUs (AMD EPYC).", "Together these used 36 vCPU-minutes."]}}